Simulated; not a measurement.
{"formula": "La2O2Se", "space_group": "P-3m1", "property": "point defect", "of": {"defect": "interstitial H"}, "method": {"name": "r²SCAN supercell at one k-point, searched from several starting structures in PBEsol, corrected for its size, and set against HSE06's band edges", "program": "VASP 6.6.1, with our DFT code for the band edges and the permittivity, and pydefect 0.10.1 for the correction", "known_error": "Hydrogen's levels were 0.07 eV from measured ones on average in eight semiconductors, though in wide gaps it came out deep where a shallow state is also seen; formation energies were 0.5 eV off for Schottky and Frenkel pairs, nearly all in halides, and a like calculation of neutral oxygen vacancies was 0.8 eV off."}, "notes": ["Charges from +1 to −1 were calculated, in a supercell of 50 atoms whose images lie 10.1 Å apart. There, at one mean-value k-point, away from Γ, VASP relaxed eleven defect structures with PBEsol, and then, with r²SCAN, the best at each charge that the defect held. A relaxation stops, often at its first step in the second functional, once it is predicted to gain under 4 meV more in the first or 8 meV in the second, and that gain is counted. One that runs out of steps may have up to 50 meV left. The size correction (after Kumagai and Oba) uses a static permittivity of 15.7 to 16.2 by axis.", "Only its likeliest places were calculated, so a lower one may have been missed. Only the nearest neighbours are listed, so longer bonds may be left out. HSE06 often makes so wide a gap too narrow, by a few tenths of an eV or, in the widest, by over 2 eV, so levels may lie further from one edge or both than is given, and one just inside the true gap may be missed. The edges' error also passes into the formation energies of charged states, and of those with a shallow or localised carrier.", "The remaining notes are on the crystal's structure and ground state.", "The gap in r²SCAN is typically 20 to 30% too narrow, by our tests."], "caution": "Some of these results are doubtful; see the notes after them.", "structure": {"cell": {"a": 4.093, "c": 7.172}, "sites": [["La", "2d", "1/3", "2/3", 0.2885], ["O", "2d", "1/3", "2/3", 0.6236], ["Se", "1a", 0, 0, 0]], "relaxed_in": "r²SCAN", "starting_structure": "a measured one from the Crystallography Open Database"}, "values": {"host_band_gap_eV": 3.38, "stable_charges": [1, -1], "transition_levels": [{"charges": "+1/-1", "above_valence_band_eV": 1.63, "below_conduction_band_eV": 1.75}], "formation_energy_with_fermi_level_at_valence_band_top_eV": {"+1": -0.36, "-1": 2.9}, "formation_energy_with_fermi_level_in_mid_gap_eV": 1.21, "growth_for_these_energies": {"favours_the_defect": "most", "chemical_potentials_from_elements_at_0_K_eV": {"H": -0.71}, "in_equilibrium_with": ["H₂ gas at 1000 K and 1 bar"]}}, "ground_state": {"method": "r²SCAN", "program": "our DFT code", "energy_above_hull_meV_per_atom": 0, "magnetic_order": "none"}, "notes_on_the_results": {"notes": ["Aligned by the mean electrostatic potential, HSE06's valence-band top lies 0.31 eV below r²SCAN's, and its conduction-band bottom 0.30 eV above r²SCAN's, whose gap is 2.77 eV with the supercell's settings. Unless it is said below, a deep level stays put while those edges move, so its depth changes by that edge's shift.", "The level (+1/−1) takes more than one electron at once (negative U), and there the charge 0 lies 1.13 eV higher with its hole self-trapped (and its self-interaction taken out).", "At a charge of +1, it has 1 O at 1.00 Å. At a charge of −1, it has 6 O at 2.58 to 2.70 Å, 6 La at 2.60 to 2.86 Å and 1 Se at 3.39 Å.", "Much of the conduction-band bottom lies on La, whose 4f levels r²SCAN misplaces, so the defect's levels are less sure than usual.", "These further numbers aren't settled. The distortion that traps the hole costs 0.87 eV, so that its light would peak at 2.02 eV.", "With the Fermi level at the valence-band top, the formation energy is 2.40 eV at a charge of 0. By these runs that charge is never stable.", "H₂ is taken as no richer than at 1000 K and 1 bar, and all else is at 0 K. Steam and hydrogen's other gaseous compounds are counted only as solids at 0 K, so in a crystal that hydrogen reduces easily the true formation energy is higher. With the Fermi level less than 0.36 eV above the valence-band top, or less than 0.48 eV below the conduction-band bottom, its energy is below zero, so it would form until it had pushed the Fermi level back."]}, "run_times": {"this_property": ["Our DFT code, r²SCAN single point (5 atoms, 144 k-points): 4 s on 4 vCPUs (Intel Xeon 6975P-C).", "Our DFT code, HSE06 single point (5 atoms, 144 k-points): 18 s on 16 vCPUs (AMD EPYC).", "Our DFT code, r²SCAN single point with band energies (5 atoms, 196 k-points, bands at 4 k-points): 6 s on 4 vCPUs (Intel Xeon Platinum 8375C).", "Our DFT code, r²SCAN DFPT Γ-point phonons, permittivity and Born charges with their ground state (5 atoms, 196 k-points, further k-points of its own for the field's response): 12 s on 16 vCPUs (AMD EPYC).", "pydefect, finite-size charge corrections, 18 runs: 2 to 4 s each on 4 vCPUs, summing to 47 s.", "Its runs, timed or not, include those on the perfect crystal, and any on an element, but not those behind its hull of competing phases."]}}